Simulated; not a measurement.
{"formula": "Sc2Co5B4", "space_group": "Fmmm", "property": "electric field gradients and quadrupole couplings", "method": {"name": "r²SCAN", "program": "dft", "known_error": "In our tests on 74 crystals, 83 quadrupole couplings of various elements lay typically 10% from the measured ones, and within 25% four times in five, though small ones can be far off."}, "notes": ["The gradients are for atoms at rest. Vzz is the tensor's principal value of largest size. A coupling is the size of eQVzz/h, for the isotope's tabulated quadrupole moment Q (Stone, IAEA, INDC(NDS)-0833, 2021). A site's number counts its element's sites in the structure's order.", "The remaining notes are on the crystal's structure and ground state.", "r²SCAN puts the magnetic metals Cr, Fe and Co too low in energy beside many of their compounds, so one that has been made can seem unstable, most of all where that element is among its competing phases."], "caution": "Some of these results are doubtful; see the notes after them.", "values": {"sites": {"Sc": {"Vzz_1e21_V_per_m2": 2.56, "asymmetry": 0.82, "isotope": "45Sc", "quadrupole_coupling_size_MHz": 13.6, "highest_NQR_line_MHz": 2.71}, "Co1": {"Vzz_1e21_V_per_m2": -3.7, "asymmetry": 0.82, "isotope": "59Co", "quadrupole_coupling_size_MHz": 37.5, "highest_NQR_line_MHz": 7.47}, "Co2": {"Vzz_1e21_V_per_m2": -3.95, "asymmetry": 0.24, "isotope": "59Co", "quadrupole_coupling_size_MHz": 40.1, "highest_NQR_line_MHz": 8.55}, "Co3": {"Vzz_1e21_V_per_m2": 3.22, "asymmetry": 0.16, "isotope": "59Co", "quadrupole_coupling_size_MHz": 32.7, "highest_NQR_line_MHz": 7.0}, "B": {"Vzz_1e21_V_per_m2": 0.92, "asymmetry": 0.74, "Vzz_axis": "at 78° to its shortest bond (to Co)", "isotope": "11B", "quadrupole_coupling_size_MHz": 0.907, "highest_NQR_line_MHz": 0.493}}}, "structure": {"cell": {"a": 4.907, "b": 8.78, "c": 10.549}, "sites": [["Sc", "8i", 0, 0, 0.3598], ["Co", "4a", 0, 0, 0], ["Co", "8e", 0.25, 0.25, 0], ["Co", "8f", 0.25, 0.25, 0.25], ["B", "16m", 0, 0.1499, 0.135]], "relaxed_in": "r²SCAN", "starting_structure": "a calculated one from the Alexandria database"}, "ground_state": {"method": "r²SCAN", "program": "dft", "energy_above_hull_meV_per_atom": 32, "magnetic_order": "none"}, "notes_on_the_results": {"notes": ["By Löwdin's projections, B's p orbital along the axis of Vzz holds 0.87 electrons, and the two across it 0.96 each on average. These counts move charge from anions to cations, so they compare only between sites with like neighbours, and to about 0.03 electron. In our tests an imbalance of under 0.2 electron followed the gradient poorly.", "At Sc, Co1, Co2 and Co3, a coarser mesh of k-points may change the gradient by up to a quarter, or by 0.04 × 10²¹ V/m² where it is small.", "Where the asymmetry is near 1, Vzz's sign and axis say little."]}, "run_times": {"this_property": ["r²SCAN single point with electric field gradients (11 atoms, 1,620 k-points): 18 s on 16 vCPUs (AMD EPYC).", "r²SCAN single point with electric field gradients (11 atoms, 800 k-points): 33 s on 4 vCPUs (AMD EPYC).", "r²SCAN single point (11 atoms, 800 k-points): 42 s on 4 vCPUs (AMD EPYC).", "Together these used 9.8 vCPU-minutes."]}}